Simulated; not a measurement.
{"formula": "SrTaAsO6", "space_group": "P312", "property": "Pockels effect", "method": {"name": "r²SCAN perturbation theory for χ⁽²⁾, the Raman tensors, the Born charges and the vibrations at Γ, in a clamped cell at 0 K and at low optical frequency", "program": "The DFT code, with our own scripts for combining those by Veithen, Gonze and Ghosez's formula", "known_error": "In our tests on ten bulk crystals with gaps over 1.5 eV in r²SCAN, a main entry was typically 16% from the measured one and 0.6 to 1.3 times it, but three or four times off against films of AlN and GaN, and other entries were rougher."}, "notes": ["r is in Voigt's notation, with x along a and z along c. Symmetry gives the entries that aren't listed, and all change sign in the inverted crystal.", "Each largest value is over all polarisations of the light and directions of the field. The field's sense, which isn't given, is the one that makes r positive, and its parts' signs follow that.", "A field E changes the refractive index n by −n³rE/2.", "The values leave out spin–orbit coupling.", "The remaining notes are on the crystal's structure and ground state.", "In a wide-gap oxide of Ti, V, Nb, Ta, Mo or W, the gap in r²SCAN is typically 0 to 15% below the measured edge of absorption, by our tests."], "values": {"largest_r_pm_per_V": 4.03, "largest_n3r_pm_per_V": 31.5, "largest_n3r_over_the_permittivity_along_the_field_pm_per_V": 2.14, "of_the_largest_r": {"light_polarised": "at θ = 84° from z and φ = 0° from x", "field": "at θ = 90° from z and φ = 90° from x", "electrons_part_pm_per_V": 0.48, "ions_part_pm_per_V": 3.55, "clamped_permittivity_along_the_field": 14.7, "vibrations_that_give_most": [{"frequency_cm-1": 473, "part_pm_per_V": 1.49, "kinetic_energy": "87% on O and 11% on As"}, {"frequency_cm-1": 361, "part_pm_per_V": 0.97, "kinetic_energy": "56% on As and 39% on O"}, {"frequency_cm-1": 269, "part_pm_per_V": 0.65, "kinetic_energy": "62% on O and 31% on Ta"}]}, "r_pm_per_V": {"r22": -3.98, "r41": -0.43}, "electrons_parts_pm_per_V": {"r22": -0.49, "r41": 0.0}, "ions_parts_pm_per_V": {"r22": -3.5, "r41": -0.43}, "refractive_indices_for_light_polarised": {"across c": 1.988, "along c": 1.714}}, "structure": {"cell": {"a": 5.128, "c": 5.345}, "sites": [["Sr", "1a", 0, 0, 0], ["Ta", "1d", "1/3", "2/3", 0.5], ["As", "1f", "2/3", "1/3", 0.5], ["O", "6l", 0.3939, 0.0208, 0.3023]], "relaxed_in": "r²SCAN", "starting_structure": "a calculated one from the Alexandria database"}, "ground_state": {"method": "r²SCAN", "program": "dft", "energy_above_hull_meV_per_atom": 71, "magnetic_order": "none"}, "notes_on_the_results": {"notes": ["The electrons' response keeps r²SCAN's own gap, which is about 3.3 eV on its k-mesh, though a mesh can miss the band edges. The cell is clamped, as above its acoustic resonances, so the part that a piezoelectric strain adds is left out.", "The product n³r is largest for about the same light and field as r.", "The ratio of n³r to the clamped permittivity along the field is largest for about the same light and field as r."]}, "run_times": {"this_property": ["r²SCAN DFPT Raman tensors and χ⁽²⁾ with their ground state (9 atoms, 3×3×3 k-mesh, 4×4×4 k-mesh for the density and further k-points of its own for the field's response): 43 s on 16 vCPUs (Intel Xeon).", "r²SCAN DFPT Γ-point phonons, permittivity and Born charges with their ground state (9 atoms, 81 k-points, further k-points of its own for the field's response): 10 s on 16 vCPUs (AMD EPYC).", "Together these used 14 vCPU-minutes."]}}